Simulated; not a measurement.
{"material": "Pt(111) on La-ended La₂SiO₅(010) (X1 oxyorthosilicate structure)", "family": "metal films on oxides and halides", "design": {"metal": "Pt(111)", "substrate": "La2SiO5(010):La"}, "interface": "Pt(111) on La-ended La₂SiO₅(010) (X1 oxyorthosilicate structure)", "metal_structure": "fcc", "model": "A clean film on a clean face, at 0 K. It is strained to a common cell with at least six of its atoms to a layer, and never to a smaller one or a multiple of that, even where the two lattices match, so it usually meets the face at many different sites. The work of adhesion is the work to part them, or twice the metal's surface energy if that is less. The contact angle follows from it by the Young–Dupré equation.", "method": "r²SCAN+rVV10 with PAW at 450 eV, in the DFT code. The learned potential PET-MAD searched for the face's reconstruction and the film's placing, and DFT relaxed the lowest that it found, with the ceramic's lower half held and the film's outer layers rigid. There is no dipole correction. Each material's crystal and surface energy, and an insulator's band edges, were calculated once beforehand, and aren't among this design's timed runs.", "check_against_measurements": {"summary": "The work of adhesion was compared with published wetting, mostly read at second hand (Harding 1970, Ogino 1973, Li 1992, Gladkikh 2015, and others). Nearly all is of liquid drops, whose works were divided by 0.78, the median ratio of the liquids' measured tensions to the calculated surface energies. On 46 pairs, changes were 0.73 J/m² off, against 0.84 for predicting none, but changes of substrate alone were no better than predicting none, and Fe, Co and Ni on silica came out about 1 J/m² too low. So the least change is supported only for a change of metal. A single contact angle, fitted to all pairs, does better, at 0.60. Pairs that reacted in the laboratory were left out, though some are allowed here, such as Ti on MgO. The angle was not scored, and the height and the barrier are unchecked. Three pairs that were found later, on Y₂O₃ and BaTiO₃, were missed by 0.4 to 0.6 J/m², and leave those figures nearly as they are. Only 16 of the listed crystals were compared, so the rest are unchecked, as are films of Sb, Bi and compounds.", "properties": {"work of adhesion": {"bar": "missed, with an error in a change of 0.73 J/m² where at most 0.45 was allowed, and 73% of signs right where 80% were needed", "least_change_taken_as_resolved": "0.8 J/m²"}}, "failed": {"a work of adhesion's change between two substrates": "an error in a change of 0.68 J/m², against a bar of 0.45 and 0.60 for predicting no change"}}, "known_limit": "The work to part is the strained film's, while the metal's surface energy is the unstrained one. The contact angle, the cap on the work of adhesion and any interface energy therefore mix the two, and may be biased where the strain changes the film's area by over 5%, as it does in this cell. The size of that bias wasn't calculated.", "warnings": ["This face's ending names its highest atoms, or an ionic crystal's highest cation, which needn't make up its whole outer plane."], "work_of_adhesion_J_per_m2": 1.12, "work_to_part_J_per_m2": 1.12, "work_to_part_before_sides_relax_J_per_m2": 1.62, "work_to_part_by_PET_MAD_J_per_m2": 0.78, "contact_angle_degrees": 118, "metal_surface_energy_J_per_m2": 2.1, "ceramic_surface_energy_mean_of_both_faces_J_per_m2": 1.41, "first_layer_above_highest_ceramic_atom_angstrom": 2.34, "first_layer_to_nearest_ceramic_atom": {"Pt–La": {"least_angstrom": 2.87, "mean_angstrom": 3.54}, "Pt–O": {"least_angstrom": 2.03, "mean_angstrom": 3.2}, "Pt–Si": {"least_angstrom": 4.87, "mean_angstrom": 5.59}}, "in_the_top_angstrom_of_a_cell_of_the_bare_face": "2 La and 4 O", "area_angstrom2": 61.9, "film_principal_strains": [-0.03, -0.0435], "angle_as_laid_between_film_shortest_in_plane_bond_and_face_shortest_repeat_degrees": 19.3, "k_mesh": [4, 3, 1], "electron_barrier_with_HSE06_edges_eV": 3.36, "ceramic_HSE06_gap_on_its_mesh_eV": 6.28, "barrier_range_over_the_middle_atoms_eV": 0.73, "barrier_definition": "The bulk's HSE06 conduction edge, lined up on the electrostatic potential at the slab's middle atoms, less the slab's r²SCAN+rVV10 Fermi level. The range is the span of those atoms' line-ups. That span is between single sites of a thin, relaxed slab, and isn't the mean's error. In 173 test designs the innermost atoms alone moved the mean by at most about 0.25 eV.", "bulk_HSE06_and_r2SCAN_edges_seconds_on_16_CPUs": 377, "crystals": ["La₂SiO₅ is indexed in P21/c, with a = 9.288 Å, b = 7.463 Å, c = 7.031 Å, β = 108.5°, as DFT relaxed it. It started from the Materials Project's entry mp-5152, which PET-MAD relaxed first."], "structure_relaxed_by_PET_MAD": {"cell_angstrom": [[7.031, 0.0, 0.0], [2.953, 8.806, 0.0], [0.0, 0.0, 35.034]], "elements": ["La", "O", "O", "La", "O", "O", "La", "O", "O", "La", "Si", "O", "O", "O", "O", "Si", "La", "O", "O", "La", "O", "O", "La", "O", "O", "La", "Si", "O", "O", "O", "O", "Si", "La", "O", "O", "La", "O", "O", "La", "O", "O", "La", "Si", "O", "O", "O", "O", "Si", "La", "O", "O", "La", "O", "O", "La", "O", "O", "La", "Si", "O", "O", "O", "O", "Si", "Pt", "Pt", "Pt", "Pt", "Pt", "Pt", "Pt", "Pt", "Pt", "Pt", "Pt", "Pt", "Pt", "Pt", "Pt", "Pt", "Pt", "Pt", "Pt", "Pt", "Pt", "Pt", "Pt", "Pt", "Pt", "Pt", "Pt", "Pt", "Pt", "Pt", "Pt", "Pt", "Pt", "Pt", "Pt", "Pt", "Pt", "Pt", "Pt", "Pt"], "positions_angstrom": [[3.319, 4.681, 19.853], [5.426, 5.608, 19.504], [1.173, 3.468, 19.984], [5.405, 7.845, 19.621], [4.182, 0.534, 18.716], [3.012, 7.294, 19.918], [8.922, 7.676, 17.901], [4.513, 3.22, 18.128], [2.106, 5.332, 17.924], [6.865, 4.329, 18.309], [4.421, 1.679, 17.616], [6.779, 6.832, 17.425], [4.337, 7.807, 17.269], [5.782, 1.237, 16.794], [3.248, 1.729, 16.442], [5.523, 7.018, 16.405], [3.036, 4.2, 16.113], [7.813, 3.353, 16.079], [5.126, 5.5, 15.953], [1.006, 0.971, 15.746], [9.271, 7.965, 15.112], [5.808, 7.943, 15.103], [4.503, 0.962, 14.373], [1.859, 5.438, 14.251], [4.336, 3.339, 14.203], [6.557, 4.313, 14.311], [9.071, 7.007, 13.832], [6.707, 1.796, 13.767], [2.15, 1.182, 13.514], [7.825, 7.572, 12.936], [3.275, 6.984, 12.749], [0.895, 1.774, 12.667], [3.38, 4.519, 12.341], [5.646, 5.406, 12.32], [8.11, 3.354, 12.268], [5.482, 7.832, 12.122], [4.041, 0.889, 11.376], [0.614, 0.857, 11.379], [9.002, 7.651, 10.564], [4.752, 3.325, 10.448], [2.148, 5.282, 10.501], [6.888, 4.609, 10.467], [4.402, 1.766, 10.079], [6.78, 7.083, 9.864], [4.339, 7.59, 10.015], [5.58, 0.983, 9.232], [3.207, 1.915, 8.947], [5.432, 7.104, 8.93], [3.194, 4.381, 8.369], [7.787, 3.578, 8.479], [5.388, 5.584, 8.367], [0.941, 1.282, 8.968], [2.572, 6.842, 8.183], [5.32, 8.224, 7.728], [4.588, 0.858, 6.802], [2.102, 5.086, 6.354], [4.977, 3.192, 6.811], [6.723, 4.484, 6.644], [2.289, 6.706, 6.583], [7.289, 0.803, 6.786], [2.617, 0.568, 5.5], [7.977, 7.459, 6.141], [3.69, 7.233, 5.8], [4.414, 8.622, 6.276], [11.046, 12.096, 21.995], [13.077, 13.796, 22.7], [12.553, 16.478, 21.925], [15.595, 12.914, 22.426], [15.076, 15.58, 22.57], [11.597, 9.432, 22.323], [17.594, 14.726, 22.417], [17.05, 17.353, 22.259], [13.593, 11.153, 22.427], [16.116, 10.306, 22.27], [10.802, 10.33, 24.831], [12.806, 12.085, 24.917], [12.249, 14.771, 24.999], [15.344, 11.191, 24.861], [14.815, 13.862, 24.93], [14.272, 16.532, 24.941], [17.351, 12.941, 24.634], [16.802, 15.641, 24.893], [13.345, 9.459, 24.855], [18.848, 17.324, 24.404], [10.395, 8.754, 27.268], [12.391, 10.516, 27.268], [11.871, 13.157, 27.268], [14.909, 9.635, 27.268], [14.388, 12.277, 27.268], [13.868, 14.918, 27.268], [16.905, 11.396, 27.268], [16.385, 14.038, 27.268], [15.864, 16.68, 27.268], [18.382, 15.799, 27.268], [11.379, 11.69, 29.534], [13.376, 13.451, 29.534], [12.855, 16.093, 29.534], [15.893, 12.57, 29.534], [15.372, 15.212, 29.534], [11.899, 9.048, 29.534], [17.89, 14.332, 29.534], [17.369, 16.973, 29.534], [13.896, 10.809, 29.534], [16.413, 9.928, 29.534]]}, "structure_relaxed_by_DFT": {"cell_angstrom": [[7.031, 0.0, 0.0], [2.953, 8.806, 0.0], [0.0, 0.0, 35.034]], "elements": ["La", "O", "O", "La", "O", "O", "La", "O", "O", "La", "Si", "O", "O", "O", "O", "Si", "La", "O", "O", "La", "O", "O", "La", "O", "O", "La", "Si", "O", "O", "O", "O", "Si", "La", "O", "O", "La", "O", "O", "La", "O", "O", "La", "Si", "O", "O", "O", "O", "Si", "La", "O", "O", "La", "O", "O", "La", "O", "O", "La", "Si", "O", "O", "O", "O", "Si", "Pt", "Pt", "Pt", "Pt", "Pt", "Pt", "Pt", "Pt", "Pt", "Pt", "Pt", "Pt", "Pt", "Pt", "Pt", "Pt", "Pt", "Pt", "Pt", "Pt", "Pt", "Pt", "Pt", "Pt", "Pt", "Pt", "Pt", "Pt", "Pt", "Pt", "Pt", "Pt", "Pt", "Pt", "Pt", "Pt", "Pt", "Pt", "Pt", "Pt"], "positions_angstrom": [[3.345, 4.67, 19.8], [5.47, 5.589, 19.52], [1.23, 3.427, 19.966], [5.406, 7.818, 19.597], [4.176, 0.523, 18.731], [3.042, 7.264, 19.936], [8.912, 7.672, 17.899], [4.529, 3.212, 18.139], [2.107, 5.324, 17.923], [6.892, 4.302, 18.272], [4.437, 1.664, 17.628], [6.777, 6.825, 17.436], [4.34, 7.796, 17.287], [5.819, 1.221, 16.847], [3.273, 1.713, 16.448], [5.524, 7.007, 16.403], [3.053, 4.173, 16.095], [7.819, 3.34, 16.098], [5.146, 5.476, 15.98], [1.011, 0.956, 15.737], [9.25, 7.957, 15.148], [5.79, 7.938, 15.106], [4.509, 0.956, 14.357], [1.851, 5.426, 14.273], [4.34, 3.342, 14.2], [6.567, 4.306, 14.288], [9.068, 7.0, 13.855], [6.712, 1.795, 13.778], [2.15, 1.178, 13.518], [7.823, 7.572, 12.958], [3.279, 6.98, 12.78], [0.895, 1.774, 12.667], [3.38, 4.519, 12.341], [5.646, 5.406, 12.32], [8.11, 3.354, 12.268], [5.482, 7.832, 12.122], [4.041, 0.889, 11.376], [0.614, 0.857, 11.379], [9.002, 7.651, 10.564], [4.752, 3.325, 10.448], [2.148, 5.282, 10.501], [6.888, 4.609, 10.467], [4.402, 1.766, 10.079], [6.78, 7.083, 9.864], [4.339, 7.59, 10.015], [5.58, 0.983, 9.232], [3.207, 1.915, 8.947], [5.432, 7.104, 8.93], [3.194, 4.381, 8.369], [7.787, 3.578, 8.479], [5.388, 5.584, 8.367], [0.941, 1.282, 8.968], [2.572, 6.842, 8.183], [5.32, 8.224, 7.728], [4.588, 0.858, 6.802], [2.102, 5.086, 6.354], [4.977, 3.192, 6.811], [6.723, 4.484, 6.644], [2.289, 6.706, 6.583], [7.289, 0.803, 6.786], [2.617, 0.568, 5.5], [7.977, 7.459, 6.141], [3.69, 7.233, 5.8], [4.414, 8.622, 6.276], [11.092, 12.08, 21.987], [13.121, 13.797, 22.645], [12.592, 16.469, 21.929], [15.628, 12.91, 22.395], [15.12, 15.55, 22.518], [11.645, 9.414, 22.353], [17.647, 14.702, 22.351], [17.093, 17.33, 22.241], [13.639, 11.14, 22.384], [16.154, 10.294, 22.211], [10.814, 10.355, 24.765], [12.817, 12.098, 24.824], [12.267, 14.79, 24.898], [15.351, 11.188, 24.766], [14.83, 13.861, 24.861], [14.284, 16.549, 24.851], [17.363, 12.958, 24.583], [16.816, 15.638, 24.805], [13.358, 9.457, 24.772], [18.863, 17.342, 24.388], [10.366, 8.769, 27.16], [12.363, 10.53, 27.16], [11.842, 13.172, 27.16], [14.88, 9.649, 27.16], [14.36, 12.291, 27.16], [13.839, 14.933, 27.16], [16.877, 11.41, 27.16], [16.356, 14.052, 27.16], [15.836, 16.694, 27.16], [18.353, 15.813, 27.16], [11.35, 11.704, 29.427], [13.347, 13.465, 29.427], [12.827, 16.107, 29.427], [15.864, 12.584, 29.427], [15.344, 15.226, 29.427], [11.871, 9.062, 29.427], [17.861, 14.346, 29.427], [17.341, 16.988, 29.427], [13.868, 10.823, 29.427], [16.385, 9.943, 29.427]]}, "run_times": ["search of a film's placings with PET-MAD (104 atoms): 83 s on 16 vCPUs (Intel Xeon).", "r²SCAN+rVV10 relaxation of a slab, 5 runs (40 to 104 atoms): 75 to 400 s each on 16 vCPUs (AMD EPYC, Intel Xeon).", "r²SCAN+rVV10 levels of a slab (104 atoms): 102 s on 16 vCPUs (AMD EPYC)."]}